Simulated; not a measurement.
{"title": "A matched pair for the selective deposition of HfO₂: Hf(NMe₂)₄, with SiMe₃(NMe₂) as the inhibitor, on NH-covered TaN and on HfO₂", "precursor": "Hf(NMe₂)₄ [tetrakis(dimethylamido)hafnium]", "inhibitor": "SiMe₃(NMe₂) [(dimethylamino)trimethylsilane]", "co-reactant": "H₂O [water]", "series": ["Selective deposition: Hf(NMe₂)₄ [tetrakis(dimethylamido)hafnium], after SiMe₃(NMe₂) [(dimethylamino)trimethylsilane], on two surfaces. The first is each member in turn, and the second is amorphous HfO₂ with 6.7 OH per nm²"], "method": "Plane-wave PAW DFT, on periodic slabs. Learned potentials quenched any glass and proposed the poses and paths, and r²SCAN+rVV10 refined the lowest, so it gives the structures, bond lengths and charges. The other functionals' energies are single points on those structures, with hybrids only where the slab has a gap. A lower pose or path may exist, and only a few sorts of first reaction were searched. On a layer those were up to three sorts at what is left of the surface, and one attack on the inhibitor.", "known_errors": "Such calculations failed our test of whether they predict a measured selectivity. A kinetic rule, which we fixed beforehand, turned their energies into a call of growth on one surface, on the other, or with no selectivity. It was right for 22 of 50 published cases (44%), where always saying “no selectivity” is right for 25. Of the 25 selective cases it got 6 and had 3 backwards, and it called 9 of the other 25 selective. Where all the functionals agreed it was right for 19 of 38. On 24 further cases it got 11, as does that same guess. This tests the slabs, the energies and that rule together, and says nothing of any one energy's accuracy. The simpler comparisons of rates that are given here weren't tested themselves, and neither they nor the methods' agreement should be read as a forecast of whether or where a film grows. Each surface is one small, ideal patch, which is taken to stay as it is. A rate is that of the most reactive site that was found, however scarce, so a face with few such sites can seem as reactive as one with many. Steps, grain boundaries, dirt, later reactions, the precursor's decomposition in the gas and the growth of nuclei are left out, so a ratio of first steps' rates isn't a film's selectivity. This method's transition states missed our check against measurements: r²SCAN+rVV10 put 18 of 19, mostly of small molecules on silicon and metals, lower against the gas than experiments do, and was off by 0.38 eV on average (76% of their mean size, or 3.7 decades in a rate at 250 °C), and rev-vdW-DF2 by 0.30 eV (59%). A second check judged r²SCAN+rVV10's mean errors by pass marks that we fixed beforehand. Its measurements are mostly of small molecules, and its desorptions mostly of weakly bound ones, near 200 K. The 55 free-energy barriers to desorption from metals were 22% off, mostly too high, which passes, but is no better than guessing one value for all (rev-vdW-DF2 was 30% off, mostly too low, and misses). Without Au and Ag r²SCAN+rVV10's error is 32%, which would miss. The 31 on bare oxides and graphite were 18% off, which passes (rev-vdW-DF2 was 29% off, and misses). The 20 prefactors of desorption were 1.5 decades off, mostly too high, which only just passes, but is no better than guessing one value for all. The 16 free-energy barriers to a first reaction on metals were 26% off, mostly too low, which misses (rev-vdW-DF2 was 26% off, mostly too low, and misses). The 14 free-energy barriers to a layer's decomposition on metals were 51% off, mostly too high, which misses, and is no better than guessing one value for all (rev-vdW-DF2 was 50% off, and misses). The worst was four times too high, in a perfect layer that left its fragments no free site, and 3 more layers gave no value. The 10 chances that a precursor reacts at a collision were 4.2 decades off, too high in 8, which misses, and is no better than guessing one value for all (rev-vdW-DF2 was 4.0 decades off, too high in 8, and misses). About half of those references are our estimates from the dose that saturates a face, whereas the calculation is for its best site. The 12 chances that H₂ or CH₄ reacts at a collision with a metal were 1.6 decades off, too high in 12, which passes (rev-vdW-DF2 was 1.0 decades off, too high in 10, and passes). The 43 full layers' densities were 27% off, which misses. On metals the outcome was right for 42 of 43 molecules that react on heating, and 18 of 27 that leave whole, which misses. Another 5 of its slowest cases hadn't ended. No rate was checked for a precursor of Mo, Ru or Hf, on a native oxide, or for any precursor on a layer.", "definitions": "Energies are electronic ones, in eV, with no zero-point term. A binding energy, a top and a reaction energy count from the surface and the molecule apart, and are negative where they lie lower. A reaction's top is its highest saddle, or what stands in for one, and its products may lie higher still. Its barrier is that top above the whole molecule's bound state, as it's given. No barrier was searched between that state and the gas or a path's start, so the desorption barrier is taken as the binding's size. A reaction's values are those of the site where its path was followed, and its product may lie lower at another. A table of the fastest reaction's rates takes each method's own fastest at each temperature. But on a layer each reaction's way in from the gas was followed too, and gives the top where it's the harder step. A layer's loss counts from the intact layer, with any co-reactant apart. It's that of one of the better-held molecules, so a weaker one may go sooner, and the last ones later. A method that has no value for it is given r²SCAN+rVV10's in the fates. Those and the uptakes are a freshly dosed layer's, before any co-reactant. A star marks what is bound to the surface, and ·H a molecule or ligand that has taken up a hydrogen.", "rates": {"about": "Rates are by transition-state theory, from each named method's energies on r²SCAN+rVV10's structures, with a value for each temperature. The spread is the range of the methods' logarithms. rev-vdW-DF2 and optB88-vdW are close kin, so their agreement shows little. Gases are ideal, with their translation, rigid rotation, symmetry number and spin. Calculated vibrations are r²SCAN+rVV10's harmonic ones, of the whole molecule and of the surface's light atoms that it engages. A small imaginary one counts as real, and any under 50 cm⁻¹ is raised to that. Estimated vibrations come from a rule of ours, which turns a gas's rigid motions into soft vibrations and is fitted to calculated ones, so their prefactors are only typical ones. On 919 calculated states, most of them outside that fit, it misses the free energy's thermal part by 12% on average (about 13-fold in a rate at 280 °C), and by far more with bulky ligands, so it's shifted to match a like calculated state where there is one. For a bulky precursor that is bonded or reacting on an insulator's layer, that shift instead comes from fits of ours to how tightly its structure is held, made on about 4,000 calculated states. With each face left out in turn, they miss those states' thermal part by 5% on average (about threefold in a rate at 250 °C). They're less sure in the most crowded states, and at a top that is no saddle. Every site is taken to cover 0.2 nm², to match the calculated one, to ignore its neighbours and to trap each molecule that strikes it while it's empty. Desorption follows from that by detailed balance. “At once” marks a constant over kT/h, about 10¹³ s⁻¹, where this theory fails and no spread is given. A reaction's rate is how fast an unreacted site is converted for good, if that were its only reaction. A product can fall back until its by-product leaves, or until a further step uses it up, which is assumed to take a second. Only the time that a site spends unreacted is counted, so a rate can exceed that step's. A layer's group that leaves as a molecule counts as lost only once it's in the gas. The rate includes the wait for a molecule, so it can't exceed the collisions, and methods that all reach that limit may still differ on the barrier. Tunnelling, other conformers and a weakly bound molecule's free gliding are left out, so the spread isn't the whole error. These are single steps on an ideal face, and not rates of growth.", "celsius": [150, 250, 350], "pressures_Pa": {"precursor": 10, "inhibitor": 100, "co-reactant": 100}}, "surfaces": {"NH-covered TaN": {"is": "θ-TaN(0001), with a full layer of NH in the places of the next N", "note": "θ-TaN has the structure of WC, and isn't the usual hexagonal phase, ε. Barrier films are mostly cubic or amorphous. The full, ordered layer is an idealised ending.", "work_function_eV": {"r²SCAN+rVV10": 2.92}}, "HfO₂": {"is": "amorphous HfO₂ with 6.7 OH per nm²", "note": "This is one patch of 1.2 nm² of one glass, whose sites differ from each other and from other patches'.", "slab's_band_edges_from_the_vacuum_eV": {"r²SCAN+rVV10": {"highest_filled": -5.69, "lowest_empty": -1.4}, "HSE06-D3(BJ)": {"highest_filled": -6.39, "lowest_empty": -1.07}}}}, "precursor_on_the_clean_surfaces": {"NH-covered TaN": {"cell": "0.89 nm², 108 atoms before the gas, 3×3 k-points and 510 eV", "doubts": ["Some of these results are doubtful; see the notes after them."], "whole_molecule": {"held_by": "no bond or hydrogen bond, going by distances", "shortest_distances_Å": {"its H to the face's H": 2.03}, "bader_charge_of_the_bound_molecule_e": 0.01, "binding_energy_eV": {"r²SCAN+rVV10": -0.97, "rev-vdW-DF2": -0.79, "optB88-vdW": -1.12, "spread": "0.33 eV (34%)"}, "vibrations": "calculated", "desorption": {"log10_rate_constant_per_second": {"r²SCAN+rVV10": [9.1, 11.2, 12.5], "rev-vdW-DF2": [11.3, 12.9, "at once"], "optB88-vdW": [7.4, 9.7, 11.3], "spread": [3.9, 3.2, null]}}}, "fastest_reaction_by_r²SCAN+rVV10_at_250_C": {"equation": "N–H* + Hf(NMe₂)₄ → N–Hf(NMe₂)₃* + HNMe₂", "doubts": ["Some of these results are doubtful; see the notes after them."], "sort": "exchange of its NMe₂ with the face's N–H", "lengths_at_its_top_Å": {"N–H, parting": 1.18, "H–N, forming": 1.45, "Hf–N, forming": 2.62}, "the_same_with_the_product_settled_to_a_lower_form_which_the_rates_do_not_use_eV": {"r²SCAN+rVV10": -1.38, "rev-vdW-DF2": -0.99, "optB88-vdW": -1.19, "spread": "0.39 eV (28%)"}, "desorption_barrier_of_the_by_product_eV": "The products lie under 0.1 eV higher apart than where the path ended, which may be a strained state.", "vibrations": "calculated", "notes_on_the_results": {"doubts": ["On its path the molecule comes near its periodic image, so the values include that contact."]}}, "notes_on_the_results": {"doubts": ["The single point of the bound molecule has a force of 0.17 eV/Å, where the run that made its structure had 0.02. That run had no spin, and the single point has moments."]}}, "HfO₂": {"cell": "1.19 nm², 105 atoms before the gas, 1×1 k-points and 540 eV", "doubts": ["Some of these results are doubtful; see the notes after them."], "whole_molecule": {"held_by": "1 bond between its Hf and the face's O, 1 bond between its N and the face's Hf and 1 hydrogen bond between its N and the face's H", "shortest_distances_Å": {"its Hf to the face's O": 2.13, "its N to the face's Hf": 2.33, "its N to the face's H": 1.88}, "its_most_stretched_bond": "Hf–N, by 11%", "bader_charge_of_the_bound_molecule_e": 0.07, "binding_energy_eV": {"r²SCAN+rVV10": -2.19, "rev-vdW-DF2": -1.83, "optB88-vdW": -2.14, "HSE06-D3(BJ)": -2.18, "ωB97M-V": -2.24, "spread": "0.41 eV (19%)"}, "vibrations": "calculated", "desorption": {"log10_rate_constant_per_second": {"r²SCAN+rVV10": [-2.5, 2.2, 5.5], "rev-vdW-DF2": [1.7, 5.7, 8.3], "optB88-vdW": [-1.9, 2.7, 5.9], "HSE06-D3(BJ)": [-2.4, 2.3, 5.5], "ωB97M-V": [-3.2, 1.7, 5.0], "spread": [4.9, 4.0, 3.3]}}}, "fastest_reaction_by_r²SCAN+rVV10_at_250_C": {"equation": "O–H* + Hf(NMe₂)₄ → O–Hf(NMe₂)₃* + HNMe₂", "doubts": ["Some of these results are doubtful; see the notes after them."], "sort": "exchange of its NMe₂ with the face's O–H", "lengths_at_its_top_Å": {"O–H, parting": 1.1, "H–N, forming": 1.5, "Hf–O, forming": 2.56}, "desorption_barrier_of_the_by_product_eV": {"r²SCAN+rVV10": 1.08, "rev-vdW-DF2": 0.94, "optB88-vdW": 1.08, "HSE06-D3(BJ)": 0.92, "ωB97M-V": 1.17, "spread": "0.25 eV (23%)"}, "vibrations": "calculated and estimated", "notes_on_the_results": {"doubts": ["Another proposed path, which might be lower, came to nothing in DFT."]}}, "other_reactions": [{"equation": "Hf(NMe₂)₄ → HfC₈H₂₄N₄(H)*, with what it took from the face in brackets", "no_result": "DFT followed it, but its top, its product or its rate was unsound, so its values are left out. As calculated it wasn't clearly faster than those that are given, though it might be."}, {"equation": "Hf(NMe₂)₄ → Hf(NMe₂)₃* + NMe₂*", "no_result": "DFT followed it, but its top, its product or its rate was unsound, so its values are left out. As calculated it wasn't clearly faster than those that are given, though it might be."}], "notes_on_the_results": {"doubts": ["The face has rearranged under the bound molecule, in that 1 of its Hf–O bonds parted. The binding includes that, and no barrier to it was searched for."]}}}, "inhibitor_on_the_clean_surfaces": {"NH-covered TaN": {"cell": "0.89 nm², 108 atoms before the gas, 3×3 k-points and 510 eV", "doubts": ["Some of these results are doubtful; see the notes after them."], "whole_molecule": {"held_by": "1 hydrogen bond between its N and the face's H", "shortest_distances_Å": {"its N to the face's H": 2.22}, "bader_charge_of_the_bound_molecule_e": 0.01, "binding_energy_eV": {"rev-vdW-DF2": -0.58, "optB88-vdW": -0.77}, "vibrations": "calculated", "desorption": {"log10_prefactor_per_second_at_250_C": 17.4, "log10_rate_constant_per_second": {"r²SCAN+rVV10": [10.6, 12.0, 12.8], "rev-vdW-DF2": [11.8, 12.9, "at once"], "optB88-vdW": [9.5, 11.0, 12.0], "spread": [2.3, 1.9, null]}}}, "fastest_reaction_by_r²SCAN+rVV10_at_250_C": {"equation": "N–H* + SiMe₃(NMe₂) → N–SiMe₃* + HNMe₂", "sort": "exchange of its NMe₂ with the face's N–H", "lengths_at_its_top_Å": {"N–H, parting": 2.73, "H–N, forming": 1.02, "Si–N, forming": 1.94}, "reaction_energy_with_the_by_product_in_the_gas_eV": {"r²SCAN+rVV10": -0.33, "rev-vdW-DF2": -0.2, "optB88-vdW": -0.29, "spread": "0.13 eV (39%)"}, "desorption_barrier_of_the_by_product_eV": {"r²SCAN+rVV10": 0.46, "rev-vdW-DF2": 0.4, "optB88-vdW": 0.52, "spread": "0.12 eV (26%)"}, "vibrations": "calculated", "log10_prefactor_per_second_at_250_C": 9.6}, "notes_on_the_results": {"doubts": ["The single point of the bound molecule has a force of 0.10 eV/Å, where the run that made its structure had 0.01. That run had no spin, and the single point has moments."]}}, "HfO₂": {"cell": "1.19 nm², 105 atoms before the gas, 1×1 k-points and 540 eV", "whole_molecule": {"held_by": "1 bond between its N and the face's Hf", "shortest_distances_Å": {"its N to the face's Hf": 2.73}, "its_most_stretched_bond": "Si–N, by 4%", "bader_charge_of_the_bound_molecule_e": 0.02, "binding_energy_eV": {"r²SCAN+rVV10": -1.17, "rev-vdW-DF2": -0.89, "optB88-vdW": -1.18, "HSE06-D3(BJ)": -1.27, "ωB97M-V": -1.31, "spread": "0.42 eV (36%)"}, "vibrations": "calculated", "desorption": {"log10_prefactor_per_second_at_250_C": 19.3, "log10_rate_constant_per_second": {"r²SCAN+rVV10": [9.3, 10.9], "rev-vdW-DF2": [10.4, 12.1, "at once"], "optB88-vdW": [9.3, 10.9], "HSE06-D3(BJ)": [5.8, 10.1], "ωB97M-V": [5.3, 8.0, 9.8]}}}, "fastest_reaction_by_r²SCAN+rVV10_at_250_C": {"equation": "O–H* + SiMe₃(NMe₂) → O–SiMe₃* + HNMe₂", "sort": "exchange of its NMe₂ with the face's O–H", "lengths_at_its_top_Å": {"O–H, parting": 1.67, "H–N, forming": 1.04, "Si–O, forming": 1.85}, "reaction_energy_with_the_by_product_in_the_gas_eV": {"r²SCAN+rVV10": -0.96, "rev-vdW-DF2": -0.85, "optB88-vdW": -0.94, "HSE06-D3(BJ)": -1.02, "ωB97M-V": -0.95, "spread": "0.17 eV (18%)"}, "desorption_barrier_of_the_by_product_eV": {"r²SCAN+rVV10": 0.95, "rev-vdW-DF2": 0.84, "optB88-vdW": 1.01, "HSE06-D3(BJ)": 0.97, "ωB97M-V": 0.93, "spread": "0.17 eV (18%)"}, "vibrations": "calculated", "log10_prefactor_per_second_at_250_C": 11.8}, "other_reactions": [{"equation": "SiMe₃(NMe₂) → SiMe₃* + NMe₂*, with further changes of bonds", "doubts": ["Some of these results are doubtful; see the notes after them."], "r²SCAN+rVV10": {"reaction_energy_eV": -1.41}, "notes_on_the_results": {"doubts": ["Bonds other than its own changed too, and the energies include that.", "Its reaction energy is that of a lower form of the product, to which no way was calculated."]}}]}}, "inhibitor_layers": {"NH-covered TaN": {"no_layer": "No layer was built, since by r²SCAN+rVV10 the whole molecule leaves within a second even at 100 °C, and no reaction that was found would leave a lasting product within an hour at 1 kPa and up to 400 °C."}, "HfO₂": {"height_Å": 3.5, "bonds_to_the_face": {"Si–O": {"for_each_molecule": 1.0, "mean_Å": 1.66}}, "share_of_the_face_hidden_from_above": 0.76, "widest_opening_from_above_Å": 3.5, "widest_opening_with_one_missing_Å": 5.1, "face's_protons_left_in_the_cell": {"O–H": 5}, "energy_of_adding_the_first_eV": {"r²SCAN+rVV10": -1.02, "rev-vdW-DF2": -0.89, "optB88-vdW": -1.01, "HSE06-D3(BJ)": -1.08, "ωB97M-V": -1.03, "spread": "0.19 eV (19%)"}, "loss_by_heat": {"equation": "C₃H₉OSi* + H* → C₃H₁₀OSi", "note": "In r²SCAN+rVV10 its top is crossed far faster than this, and the rate is set by the escape of what leaves.", "reaction_energy_with_the_by_product_adsorbed_eV": {"r²SCAN+rVV10": 0.79, "rev-vdW-DF2": 0.72, "optB88-vdW": 0.72, "HSE06-D3(BJ)": 0.78, "ωB97M-V": 0.82, "spread": "0.10 eV (13%)"}, "reaction_energy_with_the_by_product_in_the_gas_eV": {"r²SCAN+rVV10": 2.28, "rev-vdW-DF2": 2.02, "optB88-vdW": 2.25, "HSE06-D3(BJ)": 2.31, "ωB97M-V": 2.36, "spread": "0.34 eV (15%)"}, "vibrations": "calculated", "log10_rate_per_molecule_per_second": {"r²SCAN+rVV10": [-7.8, -2.8, 0.5], "rev-vdW-DF2": [-4.7, -0.3, 2.6], "optB88-vdW": [-7.4, 0.8], "HSE06-D3(BJ)": [-8.2, -3.1, 0.3], "ωB97M-V": [-8.7, -3.6, -0.1]}}, "loss_by_H₂O": {"equation": "C₃H₉OSi* + H₂O → C₃H₁₀OSi + OH*", "reaction_energy_with_the_by_product_in_the_gas_eV": {"r²SCAN+rVV10": 0.47, "rev-vdW-DF2": 0.45, "optB88-vdW": 0.6, "HSE06-D3(BJ)": 0.62, "ωB97M-V": 0.55, "spread": "0.17 eV (36%)"}, "vibrations": "calculated", "log10_rate_per_molecule_per_second": {"r²SCAN+rVV10": [0.6, 1.0, 1.1], "rev-vdW-DF2": [0.1, 0.3, 0.5], "optB88-vdW": [0.1, 0.5, 0.7], "HSE06-D3(BJ)": [-0.7, -0.3, 0.0], "ωB97M-V": [-0.4, 0.3, 0.5], "spread": [1.3, 1.3, 1.1]}}}}, "precursor_on_a_full_layer": {"HfO₂": {"note": "These take the layer as given, though r²SCAN+rVV10 doesn't show it to stay at 350 °C.", "cell": "1.19 nm², with 141 atoms in the slab and its layer, 1×1 k-points and a cutoff of 540 eV", "not_searched": ["The clean face's reaction Hf(NMe₂)₄ → Hf(NMe₂)₃* + NMe₂* wasn't searched here."], "whole_molecule": {"held_by": "no bond or hydrogen bond, going by distances", "shortest_distances_Å": {"its N to an inhibitor's H": 2.48}, "height_of_its_Hf_above_the_undisturbed_layer's_highest_heavy_atom_Å": 0.6, "bader_charge_of_the_bound_molecule_e": 0.01, "binding_energy_eV": {"r²SCAN+rVV10": -0.94, "rev-vdW-DF2": -0.76, "optB88-vdW": -1.22, "HSE06-D3(BJ)": -1.06, "ωB97M-V": -1.1, "spread": "0.46 eV (49%)"}, "vibrations": "estimated", "desorption": {"log10_prefactor_per_second_at_250_C": 19.1, "log10_rate_constant_per_second": {"r²SCAN+rVV10": [9.2, 11.1, 12.4], "rev-vdW-DF2": [11.4, 12.9, "at once"], "optB88-vdW": [5.9, 8.5, 10.1], "HSE06-D3(BJ)": [7.8, 10.0, 11.4], "ωB97M-V": [7.3, 9.6, 11.1], "spread": [5.5, 4.4, null]}}}, "fastest_reaction_by_r²SCAN+rVV10_at_250_C": {"equation": "Hf(NMe₂)₄ → HfC₈H₂₄N₄(H)*, with what it took from the face in brackets", "doubts": ["Some of these results are doubtful; see the notes after them."], "sort": "a reaction in which the face's O–H bond parts", "lengths_at_its_top_Å": {"O–H, parting": 1.2, "N–H, forming": 1.34}, "reaction_energy_eV": {"r²SCAN+rVV10": -0.79, "rev-vdW-DF2": -0.58, "optB88-vdW": -1.09, "HSE06-D3(BJ)": -0.82, "ωB97M-V": -0.91, "spread": "0.51 eV (65%)"}, "vibrations": "calculated and estimated", "log10_prefactor_per_second_at_250_C": 10.8, "notes_on_the_results": {"doubts": ["By r²SCAN+rVV10 at 250 °C its product mostly falls back, so its rate rests on the assumed further step, and would be higher if that is quicker.", "Its product has a HfC₈H₂₅N₄ with no bond to the face or the layer. Whether that would stay wasn't calculated."]}}, "other_reactions": [{"equation": "O–H* + Hf(NMe₂)₄ → O–Hf(NMe₂)₃* + HNMe₂", "doubts": ["Some of these results are doubtful; see the notes after them."], "notes_on_the_results": {"doubts": ["The search drew one of the face's own O atoms 2.1 Å up in the products, and the energies include that. No barrier to that was calculated.", "Other bonds changed too, or an inhibitor was pushed up, and the energies include that."]}}, {"equation": "O–[C₃H₉Si]* + Hf(NMe₂)₄ → O–Hf(NMe₂)₃* + [C₃H₉Si]NMe₂, where the inhibitor's group is in square brackets", "doubts": ["Some of these results are doubtful; see the notes after them."], "notes_on_the_results": {"doubts": ["Its saddle wasn't followed down to the reactants and the products.", "Other bonds changed too, or an inhibitor was pushed up, and the energies include that."]}}]}}, "precursor_on_a_layer_with_one_molecule_missing": {"HfO₂": {"note": "These take the layer as given, though r²SCAN+rVV10 doesn't show it to stay at 350 °C.", "cell": "1.19 nm², with 129 atoms in the slab and its layer, 1×1 k-points and a cutoff of 540 eV", "not_searched": ["The clean face's reaction Hf(NMe₂)₄ → Hf(NMe₂)₃* + NMe₂* wasn't searched here."], "whole_molecule": {"held_by": "no bond or hydrogen bond, going by distances", "shortest_distances_Å": {"its H to the face's Hf": 2.69}, "height_of_its_Hf_above_the_undisturbed_layer's_highest_heavy_atom_Å": 0.2, "bader_charge_of_the_bound_molecule_e": 0.01, "binding_energy_eV": {"r²SCAN+rVV10": -1.04, "rev-vdW-DF2": -0.9, "optB88-vdW": -1.33, "HSE06-D3(BJ)": -1.25, "ωB97M-V": -1.15, "spread": "0.43 eV (41%)"}, "vibrations": "estimated", "desorption": {"log10_prefactor_per_second_at_250_C": 19.1, "log10_rate_constant_per_second": {"r²SCAN+rVV10": [8.1, 10.2, 11.6], "rev-vdW-DF2": [9.7, 11.5, 12.7], "optB88-vdW": [4.6, 7.4, 9.3], "HSE06-D3(BJ)": [5.6, 8.2, 9.9], "ωB97M-V": [6.8, 9.1, 10.7], "spread": [5.1, 4.1, 3.4]}}}, "other_reactions": [{"doubts": ["Its top is a structure with a sum of its reacting bonds' lengths held where, in DFT's own scan along that, the force on its spring changed sign.", "Some of these results are doubtful; see the notes after them."], "notes_on_the_results": {"doubts": ["Its top is a constrained structure, and no saddle.", "Other bonds changed too, or an inhibitor was pushed up, and the energies include that."]}}]}}, "comparison": {"about": "These are calculated steps on ideal slabs, and no forecast of whether or where a film grows, even where the methods agree. A rule that we built on such steps called 22 of 50 published cases of selective deposition rightly (44%), where always saying “no selectivity” gets 25. What follows comes from the same states as the rates above. The precursor's uptake is how often an empty site gains it for at least a second. Where the bound molecule stays that long, every collision is assumed to count, less any that a calculated saddle before that state turns back. Otherwise it's the collisions times the chance of its likeliest reaction that leaves its central atom there. It has a range where a product can fall back or carry that atom off, or where the whole molecule, if it ignored its neighbours, would fill most sites but leaves within a second, as the further step that uses that state up takes a second or no time. Where r²SCAN+rVV10 has a by-product leave within that second, its calculated exit is the further step, and gives no range. By our own criterion the inhibitor stays where a lone molecule takes the layer's form within 100 s at 100 Pa, and then can't return to the gas within a second. A form that loses an H to a metal, or an acidic one to a bare metallic nitride's N or a metal's adsorbed O (whose hop to the metal is assumed), stays instead unless it's over 0.2 eV uphill in free energy, with that H adsorbed or gone as H₂ at 0.1 Pa, and always where we lack the H's energy. The layer is then taken to be complete, unless heat removes one of its molecules, or takes one over the top of a scission on a metal (other than a β hydrogen's), within a second, which may only thin it, and the precursor then has no rate. Nor has it where a form that wouldn't last crosses such a top, or loses one of two fragments other than H, sooner than it returns to the gas. Otherwise, where no form stays the surface is taken to be clean, though a few molecules may still break there, and where only another form does, whose layer wasn't calculated, the precursor has no rate. A layer is full by our own cut-off on what a further molecule gains, and a missing molecule's site is as it was before the inhibitor came. Further bonds, cross-links and reactions of a molecule's leftover ligands are left out, and only a few sorts of loss were searched. A form that has given off a by-product is assumed not to return, though on a hydroxylated oxide it might, by taking a neighbouring OH's proton.", "the_inhibitor's_fate": {"NH-covered TaN": {"r²SCAN+rVV10": ["reacts too slowly to stay", "reacts too slowly to stay", "reacts too slowly to stay"], "rev-vdW-DF2": ["reacts too slowly to stay", "reacts too slowly to stay", "reacts too slowly to stay"], "optB88-vdW": ["reacts too slowly to stay", "reacts too slowly to stay", "reacts too slowly to stay"]}, "HfO₂": {"r²SCAN+rVV10": ["stays", "stays", "thins or decomposes"], "rev-vdW-DF2": ["stays", "stays", "thins or decomposes"], "optB88-vdW": ["stays", "stays", "thins or decomposes"], "HSE06-D3(BJ)": ["stays", "stays", "thins or decomposes"], "ωB97M-V": ["stays", "stays", "stays"]}}, "log10_of_the_precursor's_uptake_on_NH-covered TaN_over_that_on_HfO₂": {"without the inhibitor": {"rev-vdW-DF2": [-12.8, -12.4, -12.0], "optB88-vdW": [-9.3, -9.6, -9.8]}}, "at_250_C": {"the inhibitor": "By r²SCAN+rVV10, on NH-covered TaN the inhibitor reacts too slowly to stay, and on HfO₂ it stays. On HfO₂ heat removes a better-held molecule of the layer in about 10^3 s (C₃H₉OSi* + H* → C₃H₁₀OSi, +2.3 eV). What that leaves can differ from the calculated gap. On HfO₂ H₂O removes a better-held molecule of the layer in about 10^-1 s (C₃H₉OSi* + H₂O → C₃H₁₀OSi + OH*, +0.5 eV). What that leaves can differ from the calculated gap. On HfO₂ one more molecule would still lower the free energy, by about 0.8 eV, so a real layer is probably denser, and may block better. The film's own surface is like HfO₂, so in this model further doses of the inhibitor would fare on the film as they do there.", "without the inhibitor": "By r²SCAN+rVV10, on NH-covered TaN the precursor is taken up by reacting (N–H* + Hf(NMe₂)₄ → N–Hf(NMe₂)₃* + HNMe₂), at about 10^-4 s⁻¹. On HfO₂ the precursor is taken up by reacting (O–H* + Hf(NMe₂)₄ → O–Hf(NMe₂)₃* + HNMe₂), at about 10^4 s⁻¹. Its calculated uptake is at least tenfold faster on HfO₂ by all 3 methods."}}, "run_times": {"about": "Measured hours of all the calculations that this pair draws on, most of which other records share. A card is a GPU.", "programs": ["dft", "dft", "PET-MAD-S 1.6.0", "simple-dftd3 1.7"], "r²SCAN+rVV10": {"core_hours": 2885.07}, "rev-vdW-DF2": {"core_hours": 74.78}, "optB88-vdW": {"core_hours": 93.1}, "HSE06-D3(BJ)": {"core_hours": 12.44, "card_hours": 0.41}, "ωB97M-V": {"core_hours": 35.39, "card_hours": 0.89}, "searches, and other runs": {"core_hours": 532.53, "card_hours": 0.27}}}